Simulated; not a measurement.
{"formula": "Cu3Au", "space_group": "Pm-3m", "property": "relaxed structure and ground state", "method": {"name": "rVV10", "program": "VASP 6.6.1", "in_general": "The crystal is relaxed with density functional theory in VASP, a plane-wave PAW code, using rVV10, a nonlocal van der Waals functional, with spin. DFT starts from a learned potential's guess (PET-MAD or PET-OMat) where that lies near the starting structure, and from the starting structure too where the guess goes far. A few collinear magnetic orders are tried wherever a moment survives, and the relaxation keeps the starting symmetry unless such an order lowers it. All this is at 0 K, for perfectly ordered crystals, without zero-point energy, spin–orbit coupling or a Hubbard U. VASP gives the energies, forces and stresses, and our own optimiser moves the atoms and the cell, with the stress corrected for the finite cutoff.", "caveats": ["It also exists as a random alloy. This is the ordered form, which has the same cubic axes."]}, "structure": {"cell": {"a": 3.809}, "sites": [["Cu", "3c", 0, 0.5, 0.5], ["Au", "1a", 0, 0, 0]], "relaxed_in": "rVV10", "starting_structure": "a measured one from the Crystallography Open Database", "before_relaxation": {"space_group": "Pm-3m", "cell": {"a": 3.74}, "sites": [["Cu", "3c", 0, 0.5, 0.5], ["Au", "1a", 0, 0, 0]]}}, "values": {"volume_Å3_per_atom": 13.82, "density_g_per_cm3": 11.65, "formation_energy_eV_per_atom": -0.024, "band_gap_eV": 0.0, "magnetic_order": "none"}, "measured": ["Measured at an unlisted temperature: a = 3.740 Å (Crystal Structures, page 89, 1973; COD 9013496). The relaxed volume is 5.6% larger."], "notes_on_the_results": {"notes": ["Relaxed Cu₃Au: space group Pm-3m, 4 atoms in the primitive cell, 13.82 Å³ per atom, 11.65 g/cm³", "Neighbours: Cu has 8 Cu at 2.69 Å and 4 Au at 2.69 Å [cuboctahedron]. Au has 12 Cu at 2.69 Å [cuboctahedron]. The shortest Au–Au distance is 3.81 Å.", "Formation energy: −0.024 eV per atom, from fcc Cu (space group Fm-3m) and fcc Au (space group Fm-3m).", "Magnetism: no moments. No lower state came from starting with parallel spins.", "Band gap (rVV10): none, so it is a metal. The density of states at the Fermi level, averaged over about 0.1 eV, is 0.28 per eV per atom."]}, "run_times": {"this_calculation": ["VASP, rVV10 single point, 3 runs (4 atoms, light settings): from 15 s (500 k-points) to 30 s (500 k-points, spin-polarised) on 16 vCPUs (AMD EPYC), summing to 64 s.", "The learned potential PET-OMat, finite-difference Hessian to precondition DFT's relaxation, 2 runs (4 atoms): 10 to 11 s each on 4 vCPUs (AMD EPYC).", "VASP, rVV10 relaxation, 2 runs (4 atoms, 3 steps): 60 s (500 k-points) and 87 s (2,048 k-points) on 16 vCPUs.", "VASP, rVV10 single point with band energies (4 atoms, 864 k-points, bands at 85 k-points): 41 s on 16 vCPUs (Intel Xeon).", "Together these used 69 vCPU-minutes."]}}